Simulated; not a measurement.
{"formula": "Sr5Pt2Ag", "space_group": "I4/mcm", "property": "core-level shift in X-ray photoemission", "of": {"line": "Sr 3d", "reference": "strontium, in space group 225"}, "method": {"name": "r²SCAN without spin–orbit coupling, with a core electron lifted to the Fermi level on one atom in a supercell of 64 atoms, and the valence electrons relaxed (ΔSCF). Our own script subtracts the reference crystal's result", "program": "VASP 6.6.1", "known_error": "In our tests on 43 lines of metals it missed the measured shifts by 0.3 eV on average, and Pd's and Pt's in intermetallics were about 0.6 too high."}, "notes": ["The sites of Sr are numbered as the structure lists them, and a value without a site is the mean over its atoms.", "A positive shift is a higher binding energy than the reference's. The initial-state part is from the level's depth in the ground state, and the screening part is positive where the hole is screened less well than in the reference. Satellites, vibrations and surfaces are left out.", "The level's depth is from the crystal's own cell, and the screening part from two runs of the supercell with the same settings, with the hole and without. There the hole's atom is a species of its own, and the others may have softer PAW files.", "The reference was calculated at its measured structure."], "structure": {"cell": {"a": 8.2, "c": 15.383}, "sites": [["Sr", "4c", 0, 0, 0], ["Sr", "16l", 0.1693, 0.6693, 0.1333], ["Pt", "8h", 0.3754, 0.8754, 0], ["Ag", "4a", 0, 0, 0.25]], "relaxed_in": "r²SCAN", "starting_structure": "a guess, made by putting other elements into another crystal's structure, and relaxing or resizing it with learned potentials"}, "values": {"binding_energy_from_the_fermi_level_eV": 133.38, "binding_energy_shift_eV": -0.82, "initial_state_part_eV": -0.9, "screening_part_eV": 0.09, "binding_energy_from_the_fermi_level_by_site_eV": {"Sr1": 133.23, "Sr2": 133.42}, "binding_energy_shift_by_site_eV": {"Sr1": -0.97, "Sr2": -0.78}, "initial_state_part_by_site_eV": {"Sr1": -0.96, "Sr2": -0.89}, "screening_part_by_site_eV": {"Sr1": -0.02, "Sr2": 0.11}, "counted_from": "the Fermi level", "reference_counted_from": "the Fermi level"}, "ground_state": {"method": "r²SCAN", "program": "our DFT code", "energy_above_hull_meV_per_atom": 2, "magnetic_order": "none"}, "run_times": {"this_property": ["VASP, r²SCAN ground state with its core levels, 2 runs: 19 s (1 atom, 16×16×16 k-mesh) and 4.0 min (16 atoms, 200 k-points) on 16 vCPUs (AMD EPYC).", "VASP, r²SCAN ΔSCF core-level binding energy from a ground state and a core-hole run, 3 runs: from 13 min (27 atoms, 16 k-points) to 24 min (64 atoms, 18 k-points) on 16 vCPUs, summing to 59 min.", "Together these used 17 vCPU-hours.", "Its runs, timed or not, include those on its reference."]}}